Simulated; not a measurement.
{"formula": "YCoC2", "space_group": "Amm2", "property": "surface energy and work function", "of": {"face": "(0 1 1)", "terminations": ["half a plane of Y, with C at 0.55 Å beneath it as cut", "half a plane of Y, with Co at 1.38 Å beneath it as cut"]}, "method": {"name": "r²SCAN on a slab", "program": "dft", "known_error": "In our r²SCAN tests, work functions were 0.2 eV too low on average and up to 0.7 (37 faces of 16 crystals), and five elements' mean surface energies within 21% of measurement; compounds' are untested."}, "notes": ["Those differ slightly, which adds to the error of any difference between the runs, and can by itself fail a check.", "The slab has no spin, so any moment that Co would take up at the face is left out.", "The surface stress is rough: in our test on one face of a metal, it went from 0.8 to 1.9 N/m with the mesh and the thickness.", "The cut leaves half of one plane on each side, and a face that ends in a whole plane can have very different values.", "The cut breaks 30.0 Y–C (2.63 to 2.65 Å), 22.5 Y–Co (2.91 to 2.95 Å) and 7.5 Co–C (1.92 Å) bonds per nm², for the two new faces together.", "The slab's two sides differ, so its energy and stress are their means, and any pair of numbers is in the order of the terminations.", "The slab is bare and stoichiometric. A learned potential (PET-OMat) chose its cut and starting positions, from which r²SCAN relaxed it, with its middle held. A reconstruction may have been missed, and no other thickness was tried.", "The remaining notes are on the crystal's structure and ground state.", "The crystal lies 5 meV per atom above another structure of this formula, one built by analogy with a form of SmCoC₂, in space group Cc.", "r²SCAN puts the magnetic metals Cr, Fe and Co too low in energy beside many of their compounds, so one that has been made can seem unstable, most of all where that element is among its competing phases."], "values": {"mean_surface_energy_J_per_m2": 2.54, "work_function_eV": [2.42, 2.61], "mean_tensile_surface_stress_averaged_over_directions_N_per_m": -0.9, "outer_atoms_move_out_from_slab_middle_A": [{"Y": -0.15}, {"Y": -0.12}]}, "structure": {"cell": {"a": 3.582, "b": 4.473, "c": 5.958}, "sites": [["Y", "2a", 0, 0, 0], ["Co", "2b", 0.5, 0, 0.3847], ["C", "4e", 0.5, 0.1538, 0.6932]], "relaxed_in": "r²SCAN", "starting_structure": "a calculated one from the Materials Project", "slab": {"atoms": 32, "thickness_A": 14.3, "surface_cell": {"a": 3.72, "b": 7.16, "gamma": 90.0}}}, "ground_state": {"method": "r²SCAN", "program": "dft", "energy_above_hull_meV_per_atom": 5, "magnetic_order": "none"}, "notes_on_the_results": {"notes": ["Another cut of this face gives 2.39 J/m², as the mean of its two sides."]}, "run_times": {"this_property": ["The learned potential PET-OMat, first guess at the structure, which DFT may not use (4 atoms): 11 s on 4 vCPUs (AMD EPYC).", "The learned potential PET-OMat, screening and relaxations of candidate slabs, 3 runs (at most 112 atoms): from 49 s (1 face) to 3.2 min (12 faces) on 16 vCPUs, summing to 4.9 min.", "r²SCAN relaxation in a fixed cell, 4 runs (cell with vacuum): from 33 s (16 atoms, 110 k-points, 6 steps) to 95 s (32 atoms, 60 k-points, 6 steps) on 16 vCPUs (AMD EPYC), summing to 4.6 min.", "r²SCAN single point (32 atoms, 130 k-points, cell with vacuum): 1.9 min on 16 vCPUs (AMD EPYC).", "r²SCAN single point, 5 runs: from 18 s (8 atoms, 2,470 k-points) to 77 s (24 atoms, 165 k-points, cell with vacuum) on 16 vCPUs (AMD EPYC), summing to 3.8 min.", "r²SCAN single point, 2 runs (4 atoms): 37 s (4,560 k-points) and 57 s (4,290 k-points) on 4 vCPUs (AMD EPYC).", "Together these used 4.2 vCPU-hours.", "These runs were for 4 cuts of its faces together."]}}